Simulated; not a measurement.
{"material": "amorphous Sb₁₆Te₄₃.₇Se₄₀.₃", "family": "chalcogenide glasses", "design": {"Ge": 0, "As": 0, "Sb": 16, "Si": 0, "Ga": 0, "chalcogens": {"Te": 52, "Se": 48}}, "nominal_atomic_percent": {"Sb": 16, "Te": 43.68, "Se": 40.32}, "method": "One small cell of this glass, which a learned potential quenched from the melt. r²SCAN-D3 in the DFT code relaxed the atoms without spin, in a cell whose volume the potential had set, and HSE06 was run on the result. A gap lies between a cell's highest filled and lowest empty levels at Γ. The gap without tail states leaves about four orbitals per hundred atoms out of each band. The formation energy is from the elements' crystals, with no correction. The quench is many orders of magnitude faster than any real melt's, and the glass has no hydrogen or pores, so a deposited film may be denser or lighter. This composition may crystallise or unmix when it is really melted. In tests r²SCAN-D3 lowered the potential's resting cells by 20 to 75 meV/atom, so the potential's structures are approximate. No glass with Sb and without Ge was compared with measurements. In such selenides this potential has given Sb four Se at 2.72 Å, where measured Ge–Ga–Sb–Se glasses have three at 2.58 Å, so this network may be its artefact.", "check_against_measurements": "None of these values has been checked against measurements.", "atoms_in_the_cell": {"Sb": 12, "Se": 32, "Te": 34}, "shows_crystalline_order": false, "formation_energy_ev_per_atom": -0.003, "r2scan_gap_ev": 0.166, "r2scan_gap_without_tail_states_ev": 1.017, "hse06_gap_ev": 0.279, "hse06_gap_without_tail_states_ev": 1.354, "relaxation": {"converged": true, "steps": 37, "energy_change_ev": -3.005, "largest_force_left_ev_per_angstrom": 0.05}, "structure_from_the_learned_potential": {"cubic_cell_side_angstrom": 13.715, "positions_angstrom": {"Sb": [[13.71, 10.582, 4.798], [11.199, 3.953, 11.359], [11.84, 6.772, 4.988], [1.274, 0.569, 5.577], [13.649, 10.899, 12.88], [1.721, 7.629, 13.688], [0.856, 2.546, 11.535], [2.049, 8.2, 6.678], [5.031, 4.754, 10.991], [11.382, 2.907, 4.471], [4.0, 11.792, 5.457], [0.057, 1.578, 1.96]], "Se": [[4.04, 1.811, 2.422], [13.533, 5.047, 11.071], [10.338, 5.171, 3.497], [0.439, 6.438, 1.949], [5.266, 7.683, 6.232], [0.221, 3.293, 3.914], [4.199, 2.588, 9.584], [12.318, 8.472, 12.752], [6.554, 11.783, 4.514], [11.205, 1.406, 2.386], [1.232, 11.923, 6.761], [4.636, 11.171, 7.909], [3.928, 0.625, 5.894], [0.259, 1.372, 9.092], [10.881, 4.931, 0.028], [12.222, 1.788, 12.369], [5.522, 7.098, 13.002], [1.496, 5.88, 5.607], [11.838, 12.346, 0.572], [5.073, 10.807, 12.959], [1.032, 13.157, 3.237], [1.675, 10.054, 0.934], [7.55, 0.666, 6.37], [1.749, 3.906, 0.189], [13.205, 8.876, 6.794], [2.312, 9.214, 4.306], [8.818, 7.601, 1.52], [9.939, 8.568, 5.295], [13.61, 3.313, 7.814], [6.915, 5.834, 9.455], [11.216, 12.028, 5.16], [4.048, 7.031, 1.104]], "Te": [[3.756, 8.654, 11.087], [5.681, 0.75, 10.614], [1.51, 10.194, 10.085], [10.618, 9.986, 9.408], [8.421, 5.628, 13.628], [2.296, 4.11, 7.288], [7.843, 2.248, 0.469], [6.508, 7.56, 3.98], [7.777, 1.488, 3.877], [10.497, 10.963, 2.216], [8.62, 12.092, 8.512], [9.088, 7.388, 7.389], [11.787, 0.376, 6.428], [12.424, 12.075, 9.816], [11.105, 5.405, 7.568], [6.858, 11.195, 11.045], [8.013, 13.189, 0.566], [12.389, 7.791, 10.309], [6.566, 4.427, 7.33], [2.932, 12.643, 10.334], [5.264, 12.9, 0.743], [7.851, 2.508, 11.41], [1.888, 13.501, 12.711], [4.187, 3.884, 3.917], [2.941, 6.328, 9.792], [12.526, 8.328, 2.512], [7.941, 8.615, 11.168], [8.925, 9.668, 0.012], [8.582, 2.574, 7.729], [6.929, 4.165, 3.837], [6.582, 9.517, 7.504], [5.899, 10.04, 2.801], [10.171, 0.095, 10.058], [4.081, 2.971, 0.101]]}}, "structure_relaxed_by_dft": {"cubic_cell_side_angstrom": 13.715, "positions_angstrom": {"Sb": [[0.253, 9.989, 4.77], [11.228, 4.148, 11.585], [12.046, 6.239, 4.961], [0.79, 0.37, 5.62], [13.413, 10.748, 13.136], [1.754, 7.44, 13.687], [0.834, 2.46, 11.414], [2.531, 8.206, 6.852], [5.197, 4.993, 11.214], [11.022, 2.677, 4.476], [3.862, 12.099, 5.111], [13.587, 1.597, 2.051]], "Se": [[3.809, 1.864, 2.478], [13.575, 4.983, 10.978], [10.159, 4.971, 3.644], [0.814, 6.264, 2.176], [5.619, 7.824, 6.115], [13.647, 3.225, 4.095], [3.687, 2.374, 10.032], [12.396, 8.3, 12.968], [6.478, 12.162, 4.411], [11.019, 1.228, 2.354], [1.246, 11.769, 6.685], [4.294, 11.115, 7.532], [3.345, 0.897, 5.783], [0.326, 1.683, 8.671], [11.087, 5.042, 0.296], [12.189, 1.824, 12.408], [5.57, 7.027, 12.968], [2.424, 5.828, 5.777], [11.488, 11.727, 1.199], [4.914, 11.115, 12.638], [0.794, 13.137, 3.157], [1.674, 9.95, 0.874], [6.495, 1.365, 6.214], [2.095, 3.994, 13.295], [13.596, 8.424, 6.843], [2.606, 8.968, 4.349], [8.643, 8.065, 1.153], [10.284, 7.982, 5.784], [0.695, 3.701, 7.675], [7.216, 5.881, 9.748], [11.34, 11.574, 5.319], [4.064, 6.833, 1.08]], "Te": [[3.569, 8.724, 11.178], [5.696, 0.832, 10.002], [1.319, 10.165, 10.351], [10.656, 10.137, 9.62], [8.641, 5.736, 0.045], [3.318, 4.064, 7.48], [7.9, 2.213, 0.185], [6.912, 8.155, 3.877], [7.449, 1.823, 3.846], [10.281, 10.639, 3.168], [8.702, 12.718, 8.468], [10.059, 6.873, 8.07], [10.169, 13.644, 6.253], [12.469, 12.242, 9.356], [11.096, 4.404, 7.713], [6.583, 11.45, 10.721], [8.26, 13.106, 0.407], [12.319, 8.024, 10.418], [6.923, 5.04, 7.29], [2.435, 12.727, 10.231], [5.496, 13.013, 0.548], [7.792, 2.377, 11.096], [1.826, 13.564, 12.757], [3.993, 4.068, 3.698], [3.163, 6.252, 9.657], [12.659, 7.922, 2.719], [7.633, 8.879, 11.065], [9.078, 9.983, 13.201], [8.282, 2.614, 7.592], [6.81, 4.528, 3.789], [6.411, 9.719, 7.651], [5.858, 10.44, 2.642], [10.465, 0.22, 10.319], [4.163, 2.68, 0.043]]}}, "run_times": ["a learned potential's quench at 0.5 K/ps in LAMMPS, 4 melts to a run, 4 runs (399 to 401 atoms): 4,371 to 6,127 s each on 4 vCPUs (AMD EPYC).", "a learned potential's quench of 6 small cells in LAMMPS (77 atoms): 213 s on 4 vCPUs (AMD EPYC).", "r²SCAN-D3 relaxation, 6 runs (77 to 83 atoms): 194 to 831 s each on 16 vCPUs (AMD EPYC, Intel Xeon).", "r²SCAN-D3 single point, 6 runs (77 to 83 atoms): 9 to 28 s each on 16 vCPUs (AMD EPYC, Intel Xeon).", "HSE06 single point, 6 runs (77 to 83 atoms): 30 to 55 s each on 16 vCPUs (AMD EPYC, Intel Xeon)."]}